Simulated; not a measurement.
{"material": "amorphous SiO₂/largely crystalline HfO₂ with an oxide layer of 50% La and 50% W, at 10.9×10¹⁴ cations/cm²", "family": "thinner and thicker dipole layers between amorphous silica and largely crystalline hafnia", "design": {"dopant": "W", "codopant": "La", "share": 50, "cations": 12}, "added_cations_1e14_per_cm2": {"La": 5.44, "W": 5.44}, "method": "Learned potentials made this structure. NEP89 quenched the two films, and PET-MAD relaxed them, and then, with every mass set to 25 u, melted the middle of the stack at 5000 K, held it at 3200 K for 4.5 ps, cooled it to 1400 K in 9 ps and then to 100 K, and relaxed it. r²SCAN at 500 eV (PAW, Γ point, dipole correction) then relaxed it for up to 12 steps, towards 0.12 eV/Å. Atoms tagged 0 stayed where the potentials put them, and those tagged 2 moved as one body. The undoped stacks' and crystalline oxides' values were calculated beforehand in the DFT code, with the same PAW files. A threshold shift is the vacuum step of a blank, which is the same stack with a layer of HfO₂, less this stack's. The blank's layer has as many cations as this one. What HSE06 adds to the blank is taken from a blank with eight. No cell was tested for whether bonds still join the silica to the hafnia.", "check_against_measurements": "At this dose the method failed its check. With La, Al and Y, mean shifts from the blank were 0.37 V off, where predicting no shift gives 0.29, though the three came out in the measured order. From the stack with no layer, which wasn't the check's zero, they were 0.20 V off. The measured values were interpolated or scaled from other doses, and the other elements and quantities are unchecked at this one. Measured with La alone, in other stacks: −55 mV for each 10¹⁴/cm² (Suarez-Segovia et al., IEEE Electron Device Letters), and −0.35 V from a cap of unknown dose (Sato et al., VLSI Symposium 2008). No measured shift was compared for W.", "limits": "There is no silicon channel, gate metal or fixed charge, and the layer was put at the interface by hand. The potentials have no explicit long-range electrostatics. PET-MAD's energies favour large dipoles more than r²SCAN's do, so it probably exaggerates differences between layers. The slab's free faces can set its gap. The melt's height is fixed by an assumed volume for each oxide, which the added thickness mostly repeats.", "note": "This is one small glass. Its step scatters from glass to glass by 0.6 to 1.2 V, depending on the layer, so only the mean of many is a prediction. A state's shares are as the DFT code divides it among the atoms, and another division would give other shares.", "zero_of_the_shifts": "The blank only adds HfO₂ to HfO₂, which should shift nothing, yet its vacuum step lies 0.41 ± 0.05 V from that of the stack with no layer, for an unknown cause. So the zero of these shifts is unsure by about that much, and those from the blank were mostly more negative than the measured ones.", "threshold_shift_of_all_cells_V": {"mean": -0.725, "standard_error": 0.071, "cells": 125, "mean_from_the_stack_with_no_layer": -0.318}, "r2SCAN": {"vacuum_step_hafnia_less_silica_eV": -1.86, "slab_gap_eV": 3.053, "highest_filled_state_shares": {"O": 0.95, "Si": 0.04, "Hf": 0.0, "La": 0.01, "W": 0.0}, "lowest_empty_state_shares": {"O": 0.39, "Si": 0.0, "Hf": 0.03, "La": 0.03, "W": 0.55}, "threshold_shift_V": 0.309, "largest_force_left_eV_per_angstrom": 0.062, "dopants": {"La": {"effective_coordination_number": 5.83, "oxygen_bond_angstrom": 2.431, "share_of_its_oxygens_on_Si": 0.3, "share_of_its_oxygens_on_Hf": 0.33}, "W": {"effective_coordination_number": 4.44, "oxygen_bond_angstrom": 1.835, "share_of_its_oxygens_on_Si": 0.04, "share_of_its_oxygens_on_Hf": 0.48}}, "Si_O_Si_bridges": 45, "oxygens_on_one_Si": 7, "O_O_bonds": 0}, "structure_from_the_learned_potentials": {"cell_angstrom": [10.5, 10.5, 32.0], "elements": "O Si Si O O O Si O O O O Si O Si Si O Si Si O O O Si Si O O O O O O O O O Si O O O Si Si O O O Si O O O O Si O Si O Si O O O O Si O O Si Si O O Si Si O O Si O Si O O O Hf O O Hf O O Hf O O O Hf Hf Hf O O Hf O O Hf O O Hf O O O Hf O O O O O O Hf Hf O O O O O O O O O O O Hf Hf O O O O O O Hf Hf O O Hf O O Hf Hf Hf O O O O Hf O Hf Hf Hf O O O O O O O O O La La O O O O O O O W W La W O O O O La O W W La O O O La O W O O", "tags": "110111100111101011111011101101111001010000000011000001100111110010010000122122112221122122111222111111122111211212221221112122122211222221111221111111111111111111111111111111111111111", "positions_angstrom": [[1.218, 2.307, 9.744], [1.785, 8.117, 9.562], [0.545, 3.571, 9.002], [0.255, 2.705, 12.295], [0.217, 4.729, 10.089], [4.823, 1.648, 10.131], [4.136, 1.805, 11.604], [4.433, 6.752, 5.415], [5.133, 9.379, 5.911], [8.399, 9.311, 10.796], [4.85, 5.516, 9.625], [10.197, 6.158, 10.679], [0.319, 10.293, 14.58], [8.955, 9.348, 7.052], [4.0, 9.442, 11.118], [5.259, 4.156, 5.471], [5.98, 6.813, 13.531], [8.256, 8.993, 12.406], [1.994, 8.541, 13.448], [5.406, 9.585, 10.321], [4.591, 7.509, 14.068], [8.358, 6.497, 8.305], [3.184, 7.453, 13.113], [7.586, 3.79, 12.851], [2.607, 2.287, 11.766], [4.256, 7.725, 7.853], [8.82, 6.476, 9.848], [10.017, 5.879, 12.244], [6.817, 6.023, 8.229], [4.072, 0.235, 12.137], [7.257, 7.696, 12.873], [7.654, 10.22, 13.287], [5.812, 0.48, 9.584], [9.848, 2.943, 8.028], [9.446, 10.3, 8.266], [2.634, 5.978, 13.029], [4.066, 5.213, 5.849], [0.907, 1.634, 11.246], [5.896, 3.523, 7.882], [5.955, 1.586, 5.956], [10.474, 4.151, 5.738], [6.244, 3.152, 6.336], [1.408, 8.662, 8.089], [2.59, 8.597, 5.848], [10.284, 9.016, 6.126], [8.441, 7.936, 7.626], [6.276, 4.112, 11.96], [9.78, 1.056, 10.695], [6.064, 0.06, 6.57], [7.864, 3.404, 6.149], [1.165, 8.214, 6.556], [2.559, 4.74, 5.402], [1.379, 4.453, 7.905], [7.378, 0.859, 9.691], [9.81, 8.688, 12.867], [1.242, 4.994, 6.353], [0.971, 6.608, 6.384], [2.574, 6.702, 9.473], [0.709, 9.554, 13.199], [8.83, 0.098, 9.815], [3.978, 7.989, 11.79], [6.718, 4.125, 10.365], [9.262, 3.897, 6.813], [3.867, 6.323, 8.642], [2.661, 9.354, 10.174], [5.434, 0.229, 8.069], [4.122, 8.143, 6.254], [0.535, 7.572, 10.442], [6.134, 4.733, 8.943], [9.126, 5.378, 7.455], [7.634, 10.082, 6.412], [3.843, 5.244, 7.448], [3.616, 7.372, 21.259], [5.585, 7.786, 24.782], [5.584, 0.009, 24.588], [8.957, 0.968, 22.25], [9.084, 7.785, 24.78], [7.336, 5.299, 26.543], [5.347, 4.978, 22.498], [2.351, 0.266, 17.249], [9.087, 0.008, 24.589], [0.334, 2.858, 26.593], [9.084, 4.006, 26.17], [9.114, 5.528, 22.211], [9.219, 2.737, 16.576], [3.834, 5.3, 26.543], [9.083, 2.534, 24.78], [0.527, 8.143, 20.203], [3.834, 8.108, 26.595], [7.334, 2.858, 26.598], [0.885, 4.669, 20.003], [0.594, 1.67, 22.893], [9.324, 4.906, 20.232], [9.086, 9.255, 26.172], [0.335, 8.107, 26.595], [0.335, 0.05, 26.546], [0.334, 4.405, 22.187], [2.02, 3.564, 22.78], [3.778, 0.873, 22.829], [3.939, 6.457, 22.996], [7.603, 6.821, 22.97], [10.185, 4.554, 17.495], [2.138, 8.845, 21.392], [0.334, 5.3, 26.543], [2.085, 4.005, 26.17], [9.006, 8.387, 22.713], [4.843, 8.799, 21.903], [1.661, 6.508, 20.671], [7.334, 0.048, 26.545], [7.6, 10.374, 17.954], [8.532, 1.88, 20.621], [9.086, 5.259, 24.586], [10.484, 1.332, 17.307], [2.085, 0.008, 24.588], [5.585, 5.26, 24.587], [5.585, 2.534, 24.783], [7.196, 1.494, 23.019], [5.585, 4.006, 26.17], [7.334, 6.67, 25.07], [5.248, 1.021, 17.747], [5.01, 8.892, 16.799], [7.832, 2.511, 18.187], [2.085, 2.534, 24.78], [4.002, 3.674, 22.915], [3.835, 2.858, 26.596], [3.834, 1.419, 25.071], [7.734, 3.645, 19.98], [7.335, 8.107, 26.597], [2.084, 5.259, 24.587], [2.085, 9.255, 26.171], [7.899, 4.5, 16.247], [5.903, 2.771, 19.852], [0.334, 6.67, 25.069], [5.586, 9.256, 26.172], [0.333, 1.419, 25.07], [2.084, 7.786, 24.779], [3.834, 0.049, 26.546], [10.336, 9.82, 22.006], [2.358, 7.733, 16.595], [1.954, 0.1, 22.296], [0.422, 2.69, 19.395], [7.334, 1.42, 25.072], [3.834, 6.67, 25.069], [5.675, 10.482, 22.354], [0.569, 9.936, 19.05], [4.407, 3.241, 16.642], [5.102, 2.962, 12.288], [2.074, 5.26, 18.387], [7.295, 4.398, 21.876], [2.031, 0.938, 20.486], [1.772, 5.151, 15.728], [4.769, 5.718, 20.713], [2.754, 2.323, 18.273], [8.957, 5.589, 14.142], [6.577, 10.348, 15.59], [3.773, 7.885, 19.13], [6.027, 0.248, 20.34], [4.511, 0.774, 15.274], [2.251, 2.302, 15.254], [5.735, 5.567, 12.52], [9.917, 3.49, 14.79], [7.744, 7.173, 17.236], [0.79, 5.872, 16.997], [6.834, 5.776, 16.923], [0.374, 9.36, 16.667], [1.306, 1.228, 18.791], [9.29, 7.448, 20.954], [10.468, 6.887, 23.049], [0.402, 7.316, 18.363], [6.644, 6.288, 14.936], [1.784, 3.954, 13.537], [4.852, 6.091, 17.093], [3.947, 7.668, 17.39], [3.459, 1.733, 16.382], [4.195, 4.114, 18.945], [8.072, 1.543, 15.489], [7.69, 9.769, 22.192], [1.103, 0.162, 12.06], [8.844, 1.861, 13.21], [10.261, 6.911, 15.852], [6.611, 1.072, 18.842], [2.443, 3.751, 20.837], [6.727, 5.016, 18.574]]}, "structure_after_r2SCAN": {"cell_angstrom": [10.5, 10.5, 32.0], "elements": "O Si Si O O O Si O O O O Si O Si Si O Si Si O O O Si Si O O O O O O O O O Si O O O Si Si O O O Si O O O O Si O Si O Si O O O O Si O O Si Si O O Si Si O O Si O Si O O O Hf O O Hf O O Hf O O O Hf Hf Hf O O Hf O O Hf O O Hf O O O Hf O O O O O O Hf Hf O O O O O O O O O O O Hf Hf O O O O O O Hf Hf O O Hf O O Hf Hf Hf O O O O Hf O Hf Hf Hf O O O O O O O O O La La O O O O O O O W W La W O O O O La O W W La O O O La O W O O", "tags": "110111100111101011111011101101111001010000000011000001100111110010010000122122112221122122111222111111122111211212221221112122122211222221111221111111111111111111111111111111111111111", "positions_angstrom": [[1.255, 2.298, 9.681], [1.836, 8.155, 9.551], [0.545, 3.571, 9.002], [0.319, 2.723, 12.236], [0.234, 4.738, 10.072], [4.873, 1.748, 10.094], [4.176, 1.912, 11.562], [4.433, 6.752, 5.415], [5.133, 9.379, 5.911], [8.395, 9.403, 10.762], [4.842, 5.5, 9.622], [10.266, 6.201, 10.619], [0.329, 10.479, 14.415], [8.955, 9.348, 7.052], [4.064, 9.552, 11.089], [5.259, 4.156, 5.471], [5.962, 6.949, 13.458], [8.26, 9.139, 12.37], [1.994, 8.634, 13.402], [5.493, 9.694, 10.34], [4.561, 7.556, 14.072], [8.358, 6.497, 8.305], [3.205, 7.569, 13.058], [7.592, 4.018, 12.849], [2.64, 2.365, 11.681], [4.256, 7.725, 7.853], [8.856, 6.496, 9.843], [10.201, 5.908, 12.189], [6.817, 6.023, 8.229], [4.103, 0.349, 12.099], [7.235, 7.865, 12.822], [7.749, 10.395, 13.258], [5.851, 0.571, 9.555], [9.848, 2.943, 8.028], [9.446, 10.3, 8.266], [2.657, 6.122, 12.808], [4.066, 5.213, 5.849], [0.954, 1.655, 11.185], [5.896, 3.523, 7.882], [5.955, 1.586, 5.956], [10.474, 4.151, 5.738], [6.244, 3.152, 6.336], [1.408, 8.662, 8.089], [2.59, 8.597, 5.848], [10.284, 9.016, 6.126], [8.441, 7.936, 7.626], [6.278, 4.254, 11.943], [9.785, 1.129, 10.665], [6.064, 0.06, 6.57], [7.864, 3.404, 6.149], [1.165, 8.214, 6.556], [2.559, 4.74, 5.402], [1.379, 4.453, 7.905], [7.412, 0.968, 9.623], [9.805, 8.742, 12.83], [1.242, 4.994, 6.353], [0.971, 6.608, 6.384], [2.591, 6.719, 9.489], [0.716, 9.636, 13.097], [8.842, 0.174, 9.78], [4.087, 8.13, 11.808], [6.756, 4.175, 10.362], [9.262, 3.897, 6.813], [3.867, 6.323, 8.642], [2.746, 9.387, 10.126], [5.434, 0.229, 8.069], [4.122, 8.143, 6.254], [0.563, 7.636, 10.414], [6.134, 4.733, 8.943], [9.126, 5.378, 7.455], [7.634, 10.082, 6.412], [3.843, 5.244, 7.448], [3.865, 7.825, 21.046], [5.883, 8.276, 24.566], [5.882, 0.499, 24.372], [9.227, 1.404, 22.025], [9.383, 8.275, 24.564], [7.635, 5.789, 26.327], [5.671, 5.497, 22.276], [2.703, 0.61, 17.114], [9.385, 0.499, 24.373], [0.632, 3.349, 26.377], [9.383, 4.496, 25.954], [9.454, 5.974, 21.996], [9.527, 3.123, 16.416], [4.132, 5.79, 26.327], [9.381, 3.025, 24.564], [0.79, 8.554, 20.002], [4.132, 8.598, 26.379], [7.632, 3.348, 26.382], [1.205, 5.107, 19.714], [0.881, 2.097, 22.664], [9.666, 5.319, 20.043], [9.384, 9.746, 25.956], [0.633, 8.598, 26.379], [0.634, 0.54, 26.33], [0.678, 4.85, 21.997], [2.346, 3.932, 22.478], [4.032, 1.423, 22.636], [4.261, 6.97, 22.787], [7.879, 7.265, 22.766], [10.571, 4.925, 17.425], [2.368, 9.257, 21.211], [0.632, 5.79, 26.327], [2.383, 4.496, 25.954], [9.256, 8.831, 22.486], [5.019, 9.335, 21.706], [1.927, 6.922, 20.476], [7.633, 0.538, 26.329], [8.038, 10.764, 17.925], [8.72, 2.224, 20.358], [9.384, 5.749, 24.37], [10.838, 1.745, 17.119], [2.384, 0.498, 24.372], [5.883, 5.75, 24.371], [5.883, 3.025, 24.567], [7.504, 1.997, 22.808], [5.883, 4.496, 25.954], [7.632, 7.161, 24.854], [5.698, 1.41, 17.583], [5.179, 9.167, 16.576], [8.166, 2.973, 18.012], [2.383, 3.024, 24.564], [4.31, 4.207, 22.67], [4.133, 3.349, 26.38], [4.132, 1.909, 24.855], [8.041, 4.122, 19.775], [7.633, 8.597, 26.381], [2.382, 5.749, 24.371], [2.383, 9.745, 25.955], [8.244, 4.949, 16.18], [6.235, 3.201, 19.688], [0.632, 7.16, 24.853], [5.884, 9.746, 25.956], [0.631, 1.91, 24.854], [2.382, 8.276, 24.563], [4.133, 0.54, 26.33], [10.59, 10.26, 21.795], [2.55, 8.011, 16.372], [2.239, 0.514, 22.099], [0.722, 3.054, 19.277], [7.632, 1.91, 24.856], [4.132, 7.161, 24.853], [5.92, 10.967, 22.16], [0.851, 10.36, 18.89], [4.751, 3.573, 16.448], [5.122, 3.085, 12.258], [2.453, 5.768, 18.163], [7.62, 4.873, 21.661], [2.393, 1.338, 20.303], [2.015, 5.447, 15.512], [5.046, 6.193, 20.498], [3.037, 2.734, 18.052], [9.077, 5.972, 14.025], [6.906, 10.622, 15.639], [3.94, 8.35, 18.924], [6.314, 0.68, 20.179], [4.868, 1.075, 15.142], [2.581, 2.579, 15.08], [5.715, 5.72, 12.436], [10.12, 3.871, 14.63], [7.892, 7.684, 16.935], [1.108, 6.257, 16.771], [7.08, 6.177, 16.773], [0.687, 9.745, 16.528], [1.622, 1.634, 18.622], [9.541, 7.865, 20.752], [10.764, 7.368, 22.832], [0.66, 7.726, 18.182], [6.688, 6.43, 14.837], [1.824, 4.127, 13.361], [5.098, 6.41, 17.028], [4.125, 7.963, 17.216], [3.807, 2.062, 16.212], [4.519, 4.481, 18.757], [8.375, 1.858, 15.418], [7.929, 10.231, 22.05], [1.161, 0.157, 11.905], [8.864, 2.108, 13.1], [10.486, 7.222, 15.681], [7.028, 1.497, 18.74], [2.755, 4.181, 20.554], [7.048, 5.499, 18.468]]}, "run_times": ["melt and quench of 2 cells with the learned potential PET-MAD, 64 runs (183 atoms): 2,870 to 6,989 s each on 4 vCPUs (AMD EPYC, Intel Xeon).", "r²SCAN relaxation, 127 runs (183 atoms): 169 to 1,057 s each on 16 vCPUs (AMD EPYC, Intel Xeon).", "HSE06 single point, 3 runs (183 atoms): 567 to 1,254 s each on 16 vCPUs (AMD EPYC, Intel Xeon)."]}